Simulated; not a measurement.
{"property": "core-level binding energies and their shifts (XPS)", "surface": "hydroxylated α-Al₂O₃(1-102), with 4.1 terminal OH and 4.1 bridging OH per nm²", "species": "EtSH (ethanethiol), adsorbed whole. Its S is bonded to 1 Al of the surface. It donates 1 hydrogen bond and accepts 1 hydrogen bond.", "structure_from": "r²SCAN+rVV10 in our DFT code relaxed it, after a search with a learned potential. It's the lowest structure found in which the adsorbate stays whole, but the search also met a lower product of a reaction. In that functional it lies at -1.19 eV from the clean slab and the free adsorbate.", "series": ["Core levels after adsorption of EtSH on hydroxylated Al₂O₃, changing its form and face", "Core levels after adsorption of EtSH on α-Al₂O₃(1-102), changing how the surface is ended"], "slab": "The slab was cut from the bulk crystal, with 3 layers of five planes, of which the lowest is held. Water was split on it, at places that were sought with the learned potential PET-MAD and ranked in r²SCAN+rVV10. Its back has the same ending, which is held too. Here its cell has 26 H, 100 O, 60 Al, 2 C and S in all, on 1.22 nm², which makes 0.82 of the added species per nm². The clean face is metastable, as a rearranged form of a slab of 180 atoms lies about 0.3 eV lower in r²SCAN+rVV10.", "definition": "A binding energy is the energy that takes one electron out of that atom's core shell, with the other electrons relaxed and the nuclei held, as in the main line of an X-ray photoelectron spectrum (XPS). It counts from the clean face's vacuum level, with the substrate's own lines held where they are on the clean face, as spectra are aligned in practice. A measured spectrum counts from the sample's Fermi level, and so lies several eV lower, so it's the distances between the lines here, the substrate's included, that compare with one. A shift is this line less the other, so that a positive one is a higher binding energy. Its initial-state part is the change in the depth of the shell's Kohn–Sham level without a hole, and its final-state part is the rest, which is negative where the hole is better screened. Satellites, multiplets and vibrations are left out.", "method": "Plane-wave PAW DFT in VASP 6.6.1, in r²SCAN, HSE06 and PBEsol, all on that one structure, with a cutoff of 450 eV, real-space projectors, Gaussian smearing of 0.05 eV, the Γ point, and the Coulomb kernel cut off across the vacuum. The PAW files are H, O, Al_GW, C and S_GW. Each energy is the difference of two self-consistent total energies, with and without the hole (ΔSCF). The hole is spherical and has no spin, and the rest of the core is frozen. The runs have no spin. The electron leaves the slab. Our own classical correction turns the thin slab, with a hole in every cell, into a thick solid with one hole. It treats the hole as a charge in a layered dielectric (after Komsa and Pasquarello, Phys. Rev. Lett. 110, 095505, 2013), whose permittivity is the slab's own answer to a field in r²SCAN. With a hole the bands' fillings are held, with few or no empty bands, so VASP's warnings of too few bands and of their order are expected. The energy is minimised until a step gains under 3 meV, or for at most 16 steps (twice, if those still gain over 30), in PBEsol from the ground state's orbitals, and then in each other functional from the last one's. That aims at the state which grows out of the ground state, though where the hole pulls an empty level down, electrons can drift into it. Charges are Bader's, from critic2, and count the hole's own. They're only a rough guide to a shift, since a hole makes its atom's basin swell, and the border between two atoms of one element moves easily. So a species' gain of Bader electrons overstates what the hole draws from the slab, most of all where its atom is bonded to the surface. A bond here is a distance within about 0.4 Å of the sum of two covalent radii.", "scale": "The calculation gives only differences, so each functional is made to match one measured line of each element, which no shift depends on: S 2p3/2 at 170.2 eV in H2S gas (as given by Jolly, 1980); C 1s at 290.84 eV in CH4 gas (as given by Wang and Chong, 2025); Al 2p3/2 at 72.7 eV from the Fermi level in aluminium (as given by Preobrajenski et al., 2021), with HSE06 made to match r²SCAN on AlCl3 gas instead; O 1s at 539.9 eV in H2O gas (as given by Ozaki et al., 2016). ", "known_errors": "Our lab check was on OH, water and small molecules on oxides, half of them on TiO₂. r²SCAN missed 14 measured shifts between two lines of one element in one sample by 0.30 eV on average, or 11% of their mean size (HSE06 by 0.31 eV and PBEsol by 0.29 eV), and by 1.1 at most, and had the right sign in 14 of the 14 of 0.2 eV or more. It missed 4 distances between lines of unlike elements by 0.34 eV on average, or 0.16% (HSE06 by 0.26 eV and PBEsol by 0.53 eV), and by 0.5 at most. That met our own marks. It had no case like this one, with such a species on this sort of substrate, so these values' errors may be larger. The scale of Al is set in a metallic crystal, and carries over to other materials less well. On such scales r²SCAN's binding energies of gases were off from measurements by -0.1 to +0.1 eV for Sn, -1.2 to -0.3 eV for Ti, -1.1 to -0.3 eV for Cr, +0.3 to +0.4 eV for Fe and +0.2 to +0.9 eV for Co (at most 0.3%), and no other element was tested. A distance between such a line and another element's has that error too, and shifts between like compounds should be surer. On the molecules by which we chose the PAW files, r²SCAN's shifts differed on average from those of all-electron PySCF, whose whole core relaxes, by 0.29 eV for S (6%; 6 molecules; 0.05 eV in the final-state part alone), 0.05 eV for C (1%; 10 molecules; 0.03 eV in the final-state part alone), 0.15 eV for Al (6%; 6 molecules; 0.09 eV in the final-state part alone) and 0.03 eV for O (2%; 8 molecules; 0.05 eV in the final-state part alone). In tests on a few insulators and semiconductors, a line moved by 0.03 eV on average and 0.16 at most with the holes twice as far apart, at the same coverage (21 holes, in PBEsol); by 0.03 eV on average and 0.10 at most with a thicker slab (9 holes, in PBEsol); by 0.01 eV on average and 0.08 at most with a finer k-mesh (15 holes, in PBEsol); by 0.03 eV on average and 0.13 at most with a cutoff of 600 eV and exact projectors (9 holes, in r²SCAN). Between our thin slabs of one compound, the distance of the substrate's own lines from each other varies by up to about 0.4 eV (0.7 in SrTiO₃). No shift of a surface species from a free molecule was checked against measurements, and such a one also has the error of the face's vacuum level. The lines are for this coverage, and include the field of the species in the other cells. In three PBEsol tests outside metals, a quarter of the coverage moved a line by 0.14 to 0.37 eV, or 14 to 27% of the species' change to the vacuum level. A line also depends on its structure: bonds 0.02 Å shorter moved one molecule's Hf 4f by 0.22 eV.", "substrate": {"about": "Its own lines are of a hole on one atom near the clean slab's middle, which is only 6 Å under its outermost atoms, moved by their initial-state shifts to the mean of that element's atoms there.", "binding_energy_eV": {"Al 2p3/2": {"r²SCAN": 78.97, "HSE06": 78.89, "PBEsol": 78.68}, "O 1s": {"r²SCAN": 535.82, "HSE06": 535.76, "PBEsol": 535.87}}, "electronic_permittivity_in_the_slab's_middle_in_r²SCAN": 3.1, "change_of_the_vacuum_level_from_the_clean_face's_in_r²SCAN_eV": -0.29}, "lines": [{"line": "S 2p3/2", "atom": "S1", "which_is": "S in EtSH, bonded to H and C, and to Al of the surface", "atoms_like_it_with_itself": 1, "bond_lengths_ang": {"H": [1.45], "C": [1.84], "surface Al": [2.45]}, "hydrogen_bonds": ["accepted from O, 2.42 Å from the H", "donated to O, 1.46 Å from the H"], "height_over_the_clean_face's_outermost_heavy_atom_ang": 0.7, "binding_energy_eV": {"r²SCAN": 167.88, "HSE06": 167.94, "PBEsol": 167.88}, "shifts": [{"from": "free EtSH's S bonded to H and C", "eV": {"r²SCAN": -1.3, "HSE06": -1.25, "PBEsol": -1.34}, "initial-state_part_in_r²SCAN_eV": 0.23, "final-state_part_in_r²SCAN_eV": -1.53}], "in_r²SCAN": {"bader_charge_without_and_with_the_hole_e": [-0.47, -0.28], "species'_gain_of_bader_electrons_with_the_hole": 0.23, "correction_for_the_hole's_images_already_included_eV": 3.04}}, {"line": "C 1s", "atom": "C2", "which_is": "C in EtSH, bonded to 2 H, C and S", "atoms_like_it_with_itself": 1, "bond_lengths_ang": {"H": [1.09, 1.09], "C": [1.52], "S": [1.84]}, "height_over_the_clean_face's_outermost_heavy_atom_ang": 1.5, "binding_energy_eV": {"r²SCAN": 290.41, "HSE06": 290.46, "PBEsol": 290.36}, "shifts": [{"from": "free EtSH's C bonded to 2 H, C and S", "eV": {"r²SCAN": -1.13, "HSE06": -1.09, "PBEsol": -1.22}, "initial-state_part_in_r²SCAN_eV": 0.05, "final-state_part_in_r²SCAN_eV": -1.18}], "in_r²SCAN": {"bader_charge_without_and_with_the_hole_e": [-0.08, -1.06], "species'_gain_of_bader_electrons_with_the_hole": 0.16, "correction_for_the_hole's_images_already_included_eV": 3.13}}, {"line": "C 1s", "atom": "C3", "which_is": "C in EtSH, bonded to 3 H and C", "atoms_like_it_with_itself": 1, "bond_lengths_ang": {"H": [1.09, 1.09, 1.09], "C": [1.52]}, "height_over_the_clean_face's_outermost_heavy_atom_ang": 2.4, "binding_energy_eV": {"r²SCAN": 290.23, "HSE06": 290.25, "PBEsol": 290.16}, "shifts": [{"from": "free EtSH's C bonded to 3 H and C", "eV": {"r²SCAN": -0.67, "HSE06": -0.66, "PBEsol": -0.76}, "initial-state_part_in_r²SCAN_eV": 0.26, "final-state_part_in_r²SCAN_eV": -0.93}], "in_r²SCAN": {"bader_charge_without_and_with_the_hole_e": [0.0, -1.12], "species'_gain_of_bader_electrons_with_the_hole": 0.11, "correction_for_the_hole's_images_already_included_eV": 3.28}}, {"line": "Al 2p3/2", "atom": "Al4", "which_is": "surface Al bonded to 5 O, and to S of the species", "atoms_like_it_with_itself": 1, "bond_lengths_ang": {"O": [1.78, 1.86, 1.98, 1.99, 1.99], "species S": [2.45]}, "height_over_the_clean_face's_outermost_heavy_atom_ang": -1.6, "binding_energy_eV": {"r²SCAN": 79.07, "HSE06": 79.03, "PBEsol": 78.78}, "shifts": [{"from": "the substrate's own line", "eV": {"r²SCAN": 0.1, "HSE06": 0.14, "PBEsol": 0.1}, "initial-state_part_in_r²SCAN_eV": 0.15, "final-state_part_in_r²SCAN_eV": -0.05}], "in_r²SCAN": {"bader_charge_without_and_with_the_hole_e": [2.48, 2.8], "correction_for_the_hole's_images_already_included_eV": 2.8}}], "agreement_of_the_functionals": {"shifts_whose_sign_they_agree_on": 3, "shifts_whose_sign_they_disagree_on": 0, "other_shifts_within_0.1_eV_of_zero_in_one_or_more": 1, "their_mean_span": "0.09 eV, or 11% of the shifts' mean size"}, "clean_face's_top_atoms'_binding_energies_in_r²SCAN_eV": ["Al bonded to 6 O, 1.5 Å deep: 79.19", "Al bonded to 5 O, 1.8 Å deep: 79.44", "Al bonded to 6 O, 3.1 Å deep: 79.00"], "structure": {"about": "In Å, with z along the outward normal. The atoms with lines are numbered, and the rest of the species and the slab's nearest atoms follow.", "cell_ang": [[10.798, 0.0, 0.0], [0.674, 11.272, 0.0], [0.0, 0.0, 26.0]], "atoms": ["S1 0.00 0.00 0.00", "C2 -1.60 0.36 0.83", "C3 -2.12 -0.81 1.64", "Al4 -0.63 0.29 -2.35", "H -3.03 -0.52 2.16", "H -2.35 -1.67 1.00", "H -1.39 -1.14 2.39", "H -2.32 0.65 0.06", "H -1.41 1.22 1.46", "H -0.12 -1.44 -0.14", "O -0.43 -2.78 -0.66", "O -1.64 1.74 -2.09", "O 0.89 1.09 -3.06", "O -2.13 -0.96 -2.01", "O -1.45 0.17 -4.16", "O 0.14 -1.43 -2.99", "H -0.44 -3.50 -0.02", "H -1.88 -1.64 -1.36", "H 1.86 1.55 0.00", "O -4.66 -0.30 -0.72", "Al -1.66 -1.71 -3.83", "Al -2.50 1.66 -3.77", "Al 1.63 -0.56 -3.76", "H -4.86 -0.95 -0.04", "Al 0.24 -3.22 -2.29", "H -2.37 3.63 0.01", "O 2.09 2.12 -0.73", "H 0.81 2.94 -1.35", "Al 0.75 2.75 -3.86", "O -1.04 2.91 -4.19", "Al -4.00 -0.93 -2.27", "O 2.59 -0.52 -2.07", "O 2.12 -3.19 -2.00", "Al -1.53 3.58 -2.24"]}, "run_times": ["the ground state of a slab in VASP, in PBEsol and then r²SCAN and then HSE06, with its answer to a field (189 atoms): 1,560 s on 16 vCPUs (AMD EPYC).", "a core hole of a slab in VASP, in PBEsol and then r²SCAN and then HSE06, 4 runs (189 atoms): 948 to 1,923 s each on 16 vCPUs (AMD EPYC, Intel Xeon)."]}